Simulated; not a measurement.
{"formula": "Ba3In2", "space_group": "C2/c", "property": "plasma frequency and Fermi velocity", "method": {"name": "r²SCAN", "program": "The DFT code and BoltzTraP2 26.3.1", "known_error": "In our tests on 28 metals, its plasma frequencies missed the measured ones by 13% in the median and were mostly too high, most of all in the magnets Fe and FeSn, at 1.7 and 2.6 times the measured."}, "notes": ["BoltzTraP2 interpolated the bands from 1058 irreducible k-points. The sums over the Fermi surface are at 300 K, without spin–orbit coupling. The plasma frequency is Drude's, unscreened. All electrons are taken to have one mean free path λ, which isn't calculated. Correlations that make electrons heavier are left out."], "structure": {"cell": {"a": 9.595, "b": 9.515, "c": 9.762, "beta": 109.02}, "sites": [["Ba", "4e", 0, 0.1636, 0.25], ["Ba", "8f", 0.2056, 0.4602, 0.9683], ["In", "8f", 0.0966, 0.2129, 0.662]], "relaxed_in": "r²SCAN", "starting_structure": "a calculated one, made by putting other elements into a structure from the Materials Project or the Crystallography Open Database and relaxing it with the learned potential PET-OMat"}, "values": {"plasma_frequency_eV": 1.51, "rms_fermi_velocity_1e5_m_per_s": 2.36, "resistivity_times_mean_free_path_1e-16_ohm_m2": 55.0, "lowest_plasma_frequency_eV": 1.3, "highest_plasma_frequency_eV": 1.67, "resistivity_times_mean_free_path_along_best_axis_1e-16_ohm_m2": 46.4, "resistivity_times_mean_free_path_along_worst_axis_1e-16_ohm_m2": 72.1}, "ground_state": {"method": "r²SCAN", "program": "dft", "energy_above_hull_meV_per_atom": 0, "magnetic_order": "none"}, "notes_on_the_results": {"notes": ["The plasma frequency is 1.67 eV at 4° from a, 1.52 at 4° from the normal to the ab plane and 1.30 along b, with a root mean square of 1.51. On their own k-mesh, these sums have 0.66 states per eV and atom at the Fermi level.", "The resistivity times λ is 46.4 × 10⁻¹⁶ Ω m² at 14° from [10−1], 52.4 at 13° from [101] and 72.1 along b, with a harmonic mean of 55.0."]}, "run_times": {"this_property": ["r²SCAN single point with band energies, 7 runs (10 atoms, 96 k-points): from 11 s (bands at 57 k-points) to 60 s (bands at 1,058 k-points) on 16 vCPUs (AMD EPYC), summing to 3.1 min.", "BoltzTraP2, band interpolation and Boltzmann transport, 4 runs (10 atoms, 6 bands): from 2 s (57 irreducible k-points) to 5 s (1,058 irreducible k-points) on 4 vCPUs (Intel Xeon), summing to 11 s.", "Together these used 51 vCPU-minutes."]}}